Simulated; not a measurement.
{"formula": "Ba2Se3", "space_group": "C2/m", "property": "refractive index and optical absorption", "method": {"name": "r²SCAN+rVV10 by independent particles, moved to HSE06's gap, without excitons, local fields, phonons or spin–orbit coupling", "program": "dft", "known_error": "In our tests on 54 crystals with direct gaps over 1.2 eV, it missed the refractive index measured below the gap by 3% on average, while Abbe numbers were about a quarter too high, and absorption near the edge was often only half the measured."}, "notes": ["Local fields, which are strong in a molecule or a molecular ion, would lower the index most along its bonds, and can halve the birefringence.", "The onsets share the error of HSE06's gap. In our tests on 150 semiconductors to which it gave 1 to 4 eV, HSE06 missed the measured gap by 0.3 eV on average, and was up to about 1 eV too narrow in ionic ones.", "Coordinates of k are in the reciprocal axes of the conventional cell.", "The remaining notes are on the crystal's structure and ground state.", "The gap in r²SCAN+rVV10 is typically 20 to 30% too narrow, by our tests."], "values": {"refractive_index_at_long_wavelengths": 2.58, "electronic_permittivity": 6.64, "refractive_index_at_589_nm": 2.99, "refractive_index_at_589_nm_by_polarisation": {"along b": 2.32, "at 30° from c": 2.35, "at 40° from a": 4.0}, "birefringence_at_long_wavelengths": 0.976, "birefringence_at_589_nm": 1.674, "abbe_number": null, "onset_of_direct_absorption_at_1_per_μm_eV": 2.34, "onset_above_band_gap_eV": 0.28, "onset_of_direct_absorption_at_10_per_μm_eV": 2.75, "direct_absorption_at_589_nm_per_μm": 0, "efficiency_of_an_ideal_solar_cell_0.5_μm_thick_by_direct_absorption_percent": 14.1}, "structure": {"cell": {"a": 8.2, "b": 6.224, "c": 6.689, "beta": 100.14}, "sites": [["Ba", "4i", 0.3171, 1, 0.7666], ["Se", "2a", 0, 1, 0], ["Se", "4i", 0.287, 1, 0.2739]], "relaxed_in": "r²SCAN+rVV10", "starting_structure": "a calculated one from the Alexandria database"}, "ground_state": {"method": "r²SCAN+rVV10", "program": "dft", "energy_above_hull_meV_per_atom": 70, "magnetic_order": "none"}, "notes_on_the_results": {"notes": ["Every transition is moved up by 0.55 eV, which makes the least direct gap 2.19 eV, as in HSE06. The band gap in HSE06 is 2.07 eV, and without phonons nothing is absorbed between the two.", "The transition across r²SCAN+rVV10's least direct gap, at the zone-boundary point k = (0.5, 0.5, 0), is forbidden or nearly so: its Kane energy 2|p|²/m is under 0.01 eV. The first transition at that point whose mean Kane energy is 1 eV or more lies 0.62 eV higher.", "Some polarisation reaches 1 per μm at 2.28 eV, and at 3.24 eV all of them do, a spread of 0.96 eV. The first polarisation lies at 24° from a and the last along b, 90° apart.", "Up to 9 eV, the mean ε₂, smoothed by 0.1 eV, has peaks of 12 at 3.0 eV, 6.3 at 4.6 eV and 6.0 at 7.0 eV.", "The mean index rises by 0.6350 from 656 to 486 nm, for an Abbe number of 3.1, which doesn't count, since the crystal absorbs at or near those wavelengths.", "Sunlight (AM1.5G) offers 13.2 mA/cm² above the band gap of 2.07 eV, of which a film 500 nm thick on a mirror, with no reflection at its front, absorbs 8.7 by direct transitions. With only the radiative loss of a perfect absorber with that gap, a film's efficiency would be 14.1%.", "The remaining notes are on the crystal's structure and ground state.", "The crystal's relaxation began in space group P-1 with 5 atoms in the primitive cell, and ended within 0.03 Å of the higher symmetry of space group C2/m."]}, "run_times": {"this_property": ["HSE06 single point with band energies (5 atoms, 60 k-points, bands at 7 k-points): 18 s on 16 vCPUs (AMD EPYC).", "r²SCAN+rVV10 single point with independent-particle optics, 2 runs (5 atoms, 108 k-points): 22 s (1 k-point for the optics, 21 empty bands) and 7.7 min (40 empty bands, k·p interpolation between the k-points) on 4 vCPUs (AMD EPYC).", "Together these used 37 vCPU-minutes."]}}